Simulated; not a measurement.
{"formula": "BiGaTe3", "space_group": "P2_1/m", "property": "spin–orbit splittings at the band edges", "method": {"name": "r²SCAN with spin–orbit coupling", "program": "dft", "known_error": "In our tests on 11 semiconductors with no atom heavier than tellurium, r²SCAN's split-off energies were typically 5% under the measured ones (in Carrier and Wei, arXiv:cond-mat/0403409), while its gaps are usually too narrow, and its spin splittings have had only one test against measurement (Sakano et al., arXiv:1205.3005)."}, "notes": ["The bands, and so the gap, were made self-consistent with spin–orbit coupling, with no atom moved.", "The remaining notes are on the crystal's structure and ground state.", "Without spin–orbit coupling, the gap in r²SCAN+rVV10 of a compound of Pb, Bi or Po can be far wider than the real one, as it is in PbTe and Bi₂Te₃.", "With spin–orbit coupling a gap in r²SCAN+rVV10 is usually too narrow, so it needn't be nearer the real one than the gap without."], "structure": {"cell": {"a": 8.191, "b": 4.143, "c": 10.774, "beta": 92.12}, "sites": [["Bi", "2e", 0.2087, 0.25, 0.0696], ["Ga", "2e", 0.4518, 0.25, 0.6191], ["Te", "2e", 0.0113, 0.25, 0.8165], ["Te", "2e", 0.5032, 0.25, 0.853], ["Te", "2e", 0.7176, 0.25, 0.4783]], "relaxed_in": "r²SCAN+rVV10", "starting_structure": "a calculated one from the Alexandria database"}, "values": {"r²SCAN_gap_without_the_coupling_eV": 0.2, "r²SCAN_gap_with_the_coupling_eV": 0.0}, "ground_state": {"method": "r²SCAN+rVV10", "program": "dft", "energy_above_hull_meV_per_atom": 110, "magnetic_order": "none"}, "notes_on_the_results": {"notes": ["With the coupling any gap is under 0.05 eV in this functional, so there are no band edges to tell of.", "HSE06 with the coupling keeps a gap, of 0.12 eV.", "The remaining notes are on the crystal's structure and ground state.", "Spin–orbit coupling takes the ground state's density of states at the Fermi level from 0.00 to 0.07 per eV per atom."]}, "run_times": {"this_property": ["r²SCAN single point, 2 runs (10 atoms): 9 s (30 k-points) and 20 s (120 k-points) on 4 vCPUs (AMD EPYC).", "r²SCAN single point with band energies (10 atoms, 72 k-points, bands at 118 k-points): 15 s on 16 vCPUs (AMD EPYC).", "r²SCAN single point with band energies (10 atoms, 72 k-points, bands at 16 k-points): 13 s on 4 vCPUs (AMD EPYC).", "r²SCAN+SOC single point with band energies (10 atoms, 40 k-points, with a search for the band edges over many further k-points): 18 s on 16 vCPUs (AMD EPYC).", "Together these used 12 vCPU-minutes."]}}